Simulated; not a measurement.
{"material": "amorphous Al₁O₀.₆N₀.₆ on GaAs", "family": "amorphous insulators on silicon, germanium and other cubic channels", "design": {"channel": "GaAs", "host": "Al", "guest": "Al", "share": 0.5, "nitrogen": 0.5}, "what": "one periodic stack of amorphous Al₁O₀.₆N₀.₆ and GaAs(001), with two interfaces", "formula": "Al77Ga48As40N51O51", "method": "A stack is periodic, with two abrupt interfaces on GaAs(001), and has no native oxide, interlayer, hydrogen or fixed charge. Both of the channel's faces end in Ga. The insulator has just enough extra anions to take the electrons of the faces' cut bonds. The insulator was melted and quenched between the faces by the learned potential PET-MAD, with every mass set to 25 u, under restraints that keep the channel whole, its back bonds free of anions, the anions apart and the film unpolarised. Then r²SCAN relaxed it for up to about eight steps at one k-point, with the channel's inner planes held, and lined up the two sides by the potentials at their atoms. The insulator's edges are medians over 6 cells of the glass alone, which PET-MAD quenched and r²SCAN relaxed. They are from PBE0 with 1/ε∞ of exact exchange, in one snapshot of PET-MAD's zero-point and 300 K vibrations. The channel's edges are HSE06's at r²SCAN's lattice, with the valence edge raised as spin–orbit coupling raises r²SCAN's. The code is our DFT code, but for the channel's lattice and spin–orbit shift and the glass's ε∞, which are VASP's.", "check_against_measurements": {"summary": "This method failed its check, against internal photoemission from one group on 12 channels and photoemission from seven groups on silicon. Between channels, a change in the insulator's conduction edge over the channel's valence edge was 0.68 eV off (root mean square), where 0.5 was allowed and predicting no change gives 0.70. A change of insulator was 0.69 eV off for electrons, against 0.64, and 0.87 for holes, against 0.92. Without silica, both were about twice as far off as predicting no change. Against internal photoemission, the conduction edges of insulators other than silica lay 0.5 eV too low on silicon, on average, and 0.5 eV too high on germanium. Barriers for holes were 0.7 eV too high on average, and Al₂O₃'s and HfO₂'s on silicon 0.9 to 2.3 eV too high. Nine of the alloy channels weren't compared, SiGe among them. The channel's gap, which the barrier for electrons subtracts, is unchecked, as are the density, the permittivity and the bonds.", "properties": {}}, "caveats": ["The potential feels no long-range field, and it sets where the ions near the interface end up, and so the interface's dipole. Melting eight pairs again in r²SCAN moved their mean barriers by up to 0.7 eV, and the standard errors leave that out.", "A stack has a gap if r²SCAN gives it over 0.3 eV at its one k-point. The others are averaged in, and the mean is unsound if they are the majority.", "By our own rule, a cell is partly crystallised if its cations' strongest Bragg peak is over half a perfect crystal's. Glassy ones have 0.15 to 0.4 of it, and some lie between.", "The hybrid's gaps of these glasses can miss those of real films by about 2 eV either way. Silica's is 9.9 eV against a measured 8.9 (Afanas'ev and Stesmans, 2000)."], "against_photoemission": "This very pair wasn't compared. In the check's Al₂O₃ on GaAs, the insulator's conduction edge over the channel's valence edge is 0.12 eV below one group's measured value, and the barrier for holes is 1.19 eV above what follows from that group's gap of the insulator. Nitrogen moves the valence edge, and this design may miss by another amount.", "this_stack": {"electron_barrier_ev": 1.315, "hole_barrier_ev": 2.152, "r2scan_gap_at_one_k_point_ev": 1.362}, "mean_of_all_stacks": {"electron_barrier_ev": 1.253, "hole_barrier_ev": 2.214, "percent_with_a_gap": 90.0}, "partly_crystallised": false, "strongest_bragg_peak_of_the_cations": 0.255, "mean_atom_of_the_channel_faces": {"bonds_to_insulator_anions": 1.938, "bonds_to_insulator_cations": 0.25, "bonds_along_the_face": 0.0, "share_with_under_four_bonds": 0.188}, "largest_force_left_ev_angstrom": 0.074, "quench_ps": 13.8, "structure_from_learned_potential": {"lattice_angstrom": [[11.336, 0.0, 0.0], [0.0, 11.336, 0.0], [0.0, 0.0, 32.311]], "sites_fractional": [["Ga", 0.9905, 0.9901, 0.4183], ["Ga", 0.298, 0.2774, 0.4372], ["Ga", 0.9812, 0.4864, 0.428], ["Ga", 0.2709, 0.799, 0.4385], ["Ga", 0.4952, 0.0039, 0.4392], ["Ga", 0.8113, 0.2862, 0.461], ["Ga", 0.4759, 0.481, 0.4258], ["Ga", 0.7576, 0.8009, 0.4649], ["As", 0.134, 0.3716, 0.3955], ["As", 0.388, 0.1333, 0.3918], ["As", 0.1372, 0.8744, 0.3836], ["As", 0.3748, 0.6451, 0.3955], ["As", 0.6474, 0.3756, 0.4016], ["As", 0.8688, 0.149, 0.3973], ["As", 0.6327, 0.8733, 0.4019], ["As", 0.8672, 0.6404, 0.3979], ["Ga", 0.0035, 0.2533, 0.3504], ["Ga", 0.26, 0.0115, 0.3476], ["Ga", 0.9968, 0.7426, 0.3495], ["Ga", 0.2502, 0.506, 0.3515], ["Ga", 0.5151, 0.2587, 0.3514], ["Ga", 0.7477, 0.0025, 0.354], ["Ga", 0.5107, 0.7572, 0.3521], ["Ga", 0.7568, 0.5056, 0.3525], ["As", 0.125, 0.125, 0.307], ["As", 0.375, 0.375, 0.307], ["As", 0.125, 0.625, 0.307], ["As", 0.375, 0.875, 0.307], ["As", 0.625, 0.125, 0.307], ["As", 0.875, 0.375, 0.307], ["As", 0.625, 0.625, 0.307], ["As", 0.875, 0.875, 0.307], ["Ga", 0.0, 0.0, 0.2631], ["Ga", 0.25, 0.25, 0.2631], ["Ga", 0.0, 0.5, 0.2631], ["Ga", 0.25, 0.75, 0.2631], ["Ga", 0.5, 0.0, 0.2631], ["Ga", 0.75, 0.25, 0.2631], ["Ga", 0.5, 0.5, 0.2631], ["Ga", 0.75, 0.75, 0.2631], ["As", 0.125, 0.375, 0.2193], ["As", 0.375, 0.125, 0.2193], ["As", 0.125, 0.875, 0.2193], ["As", 0.375, 0.625, 0.2193], ["As", 0.625, 0.375, 0.2193], ["As", 0.875, 0.125, 0.2193], ["As", 0.625, 0.875, 0.2193], ["As", 0.875, 0.625, 0.2193], ["Ga", 0.0, 0.25, 0.1754], ["Ga", 0.25, 0.0, 0.1754], ["Ga", 0.0, 0.75, 0.1754], ["Ga", 0.25, 0.5, 0.1754], ["Ga", 0.5, 0.25, 0.1754], ["Ga", 0.75, 0.0, 0.1754], ["Ga", 0.5, 0.75, 0.1754], ["Ga", 0.75, 0.5, 0.1754], ["As", 0.125, 0.125, 0.1316], ["As", 0.375, 0.375, 0.1316], ["As", 0.125, 0.625, 0.1316], ["As", 0.375, 0.875, 0.1316], ["As", 0.625, 0.125, 0.1316], ["As", 0.875, 0.375, 0.1316], ["As", 0.625, 0.625, 0.1316], ["As", 0.875, 0.875, 0.1316], ["Ga", 0.9969, 0.0059, 0.0894], ["Ga", 0.2422, 0.2527, 0.0865], ["Ga", 0.0013, 0.4968, 0.0846], ["Ga", 0.2504, 0.7486, 0.0871], ["Ga", 0.4941, 0.0043, 0.0872], ["Ga", 0.7422, 0.2608, 0.085], ["Ga", 0.5035, 0.4979, 0.0839], ["Ga", 0.7451, 0.7546, 0.0918], ["As", 0.1182, 0.3627, 0.0351], ["As", 0.3646, 0.1303, 0.0418], ["As", 0.1232, 0.8829, 0.0465], ["As", 0.3728, 0.6268, 0.0407], ["As", 0.625, 0.3804, 0.0341], ["As", 0.8703, 0.1273, 0.0458], ["As", 0.6254, 0.8756, 0.0477], ["As", 0.8664, 0.6379, 0.0473], ["Ga", 0.9913, 0.2081, 0.9906], ["Ga", 0.2243, 0.0137, 0.9987], ["Ga", 0.9591, 0.7999, 0.0102], ["Ga", 0.2681, 0.4803, 0.9961], ["Ga", 0.4578, 0.2686, 0.9916], ["Ga", 0.7445, 0.0022, 0.0036], ["Ga", 0.5177, 0.7477, 0.0011], ["Ga", 0.7471, 0.5519, 0.9926], ["O", 0.4455, 0.3002, 0.6938], ["Al", 0.0511, 0.4188, 0.5213], ["N", 0.3722, 0.3932, 0.7871], ["N", 0.3762, 0.4045, 0.4609], ["Al", 0.5071, 0.7723, 0.785], ["O", 0.7029, 0.6917, 0.5925], ["Al", 0.2357, 0.6507, 0.793], ["O", 0.4472, 0.5304, 0.8979], ["O", 0.0461, 0.5079, 0.7006], ["Al", 0.1666, 0.9468, 0.6713], ["Al", 0.4809, 0.3399, 0.7467], ["N", 0.715, 0.6509, 0.4989], ["Al", 0.8295, 0.0573, 0.6087], ["O", 0.6493, 0.4015, 0.9252], ["Al", 0.8867, 0.8947, 0.5533], ["O", 0.9683, 0.5876, 0.535], ["N", 0.89, 0.5044, 0.6251], ["Al", 0.1227, 0.3721, 0.688], ["Al", 0.201, 0.593, 0.9114], ["Al", 0.1199, 0.6746, 0.5203], ["N", 0.6891, 0.0913, 0.5765], ["N", 0.8509, 0.888, 0.6098], ["O", 0.9102, 0.8634, 0.4497], ["Al", 0.4898, 0.502, 0.8029], ["Al", 0.9728, 0.8141, 0.6391], ["O", 0.7388, 0.2351, 0.882], ["Al", 0.9475, 0.3569, 0.6126], ["N", 0.5653, 0.0349, 0.489], ["Al", 0.7736, 0.13, 0.9237], ["N", 0.0443, 0.9109, 0.8931], ["Al", 0.4571, 0.1267, 0.6857], ["Al", 0.8615, 0.3147, 0.7491], ["N", 0.6076, 0.6337, 0.9654], ["O", 0.8595, 0.2695, 0.5809], ["O", 0.242, 0.7033, 0.5536], ["Al", 0.9025, 0.8604, 0.9268], ["Al", 0.889, 0.7943, 0.7131], ["Al", 0.2958, 0.0522, 0.5958], ["Al", 0.3583, 0.3941, 0.9007], ["Al", 0.4047, 0.6928, 0.5566], ["Al", 0.6065, 0.3419, 0.8741], ["O", 0.2018, 0.0437, 0.5368], ["N", 0.4511, 0.5393, 0.536], ["O", 0.0953, 0.0933, 0.9691], ["N", 0.1815, 0.928, 0.6112], ["Al", 0.319, 0.4624, 0.5094], ["Al", 0.7006, 0.0462, 0.5182], ["N", 0.0429, 0.6164, 0.891], ["O", 0.1429, 0.5192, 0.7801], ["N", 0.9053, 0.4154, 0.8749], ["Al", 0.3731, 0.139, 0.8972], ["O", 0.4515, 0.4733, 0.6204], ["N", 0.879, 0.892, 0.8181], ["N", 0.786, 0.295, 0.8], ["O", 0.6151, 0.6968, 0.7439], ["O", 0.6324, 0.5647, 0.6621], ["N", 0.4448, 0.2747, 0.8711], ["O", 0.0655, 0.2578, 0.5214], ["Al", 0.2137, 0.1392, 0.7403], ["Al", 0.4371, 0.8778, 0.6417], ["Al", 0.4612, 0.9388, 0.5162], ["Al", 0.4111, 0.6631, 0.869], ["N", 0.5913, 0.458, 0.7546], ["Al", 0.8806, 0.593, 0.8808], ["Al", 0.2076, 0.364, 0.7834], ["Al", 0.9756, 0.5978, 0.6632], ["N", 0.8542, 0.0994, 0.6634], ["N", 0.2453, 0.1847, 0.7969], ["Al", 0.2216, 0.7581, 0.6074], ["N", 0.6386, 0.8485, 0.8152], ["O", 0.3624, 0.0891, 0.7277], ["N", 0.8476, 0.7084, 0.6658], ["Al", 0.5152, 0.904, 0.852], ["N", 0.5164, 0.7713, 0.8881], ["Al", 0.115, 0.8183, 0.7436], ["O", 0.2136, 0.1886, 0.594], ["O", 0.8381, 0.004, 0.9006], ["Al", 0.0341, 0.856, 0.4818], ["N", 0.127, 0.7552, 0.8167], ["Al", 0.5306, 0.1119, 0.588], ["N", 0.9757, 0.7141, 0.7517], ["Al", 0.2072, 0.3472, 0.5989], ["O", 0.8561, 0.655, 0.8291], ["O", 0.549, 0.2732, 0.5755], ["Al", 0.7583, 0.5901, 0.6326], ["Al", 0.3763, 0.8578, 0.9197], ["O", 0.86, 0.9036, 0.9798], ["O", 0.5247, 0.2167, 0.781], ["O", 0.5956, 0.0704, 0.6954], ["O", 0.1684, 0.5192, 0.5053], ["O", 0.4152, 0.042, 0.5568], ["O", 0.232, 0.7117, 0.7414], ["Al", 0.7204, 0.4484, 0.7933], ["Al", 0.0065, 0.5655, 0.5882], ["N", 0.4198, 0.585, 0.693], ["O", 0.1572, 0.5683, 0.9642], ["Al", 0.5313, 0.4976, 0.9438], ["N", 0.2126, 0.1382, 0.8876], ["Al", 0.0053, 0.5981, 0.9498], ["Al", 0.1383, 0.189, 0.841], ["N", 0.5851, 0.8187, 0.6571], ["N", 0.8639, 0.5181, 0.9517], ["N", 0.7579, 0.8857, 0.5194], ["Al", 0.767, 0.7855, 0.8442], ["O", 0.1995, 0.9526, 0.7514], ["O", 0.9769, 0.2327, 0.7316], ["Al", 0.0921, 0.9651, 0.5643], ["O", 0.1947, 0.3079, 0.73], ["Al", 0.1288, 0.7787, 0.8727], ["Al", 0.0059, 0.5532, 0.753], ["Al", 0.7094, 0.2723, 0.5552], ["Al", 0.4894, 0.6263, 0.6411], ["N", 0.4534, 0.8423, 0.7356], ["N", 0.0346, 0.8628, 0.6906], ["N", 0.2766, 0.7326, 0.8962], ["Al", 0.0703, 0.4448, 0.8667], ["N", 0.3484, 0.9231, 0.469], ["N", 0.0312, 0.828, 0.5371], ["N", 0.0712, 0.4191, 0.5807], ["O", 0.7302, 0.2594, 0.7234], ["N", 0.4251, 0.0526, 0.6342], ["Al", 0.9899, 0.1597, 0.6838], ["O", 0.8756, 0.2412, 0.9473], ["Al", 0.7267, 0.8085, 0.6313], ["N", 0.3049, 0.3509, 0.5517], ["Al", 0.2331, 0.03, 0.4826], ["Al", 0.9399, 0.9948, 0.8581], ["O", 0.1387, 0.7421, 0.4708], ["N", 0.3885, 0.7313, 0.6134], ["Al", 0.3539, 0.7331, 0.7093], ["O", 0.7378, 0.0678, 0.7627], ["N", 0.9182, 0.4236, 0.4784], ["Al", 0.8682, 0.2731, 0.8472], ["Al", 0.6408, 0.7243, 0.9183], ["Al", 0.2173, 0.211, 0.5353], ["O", 0.992, 0.7491, 0.9574], ["N", 0.6674, 0.0735, 0.96], ["O", 0.4139, 0.9088, 0.8097], ["Al", 0.1432, 0.0257, 0.9191], ["N", 0.2191, 0.4516, 0.8868], ["O", 0.2986, 0.8487, 0.6744], ["Al", 0.453, 0.3983, 0.5718], ["Al", 0.7399, 0.1124, 0.7024], ["Al", 0.6775, 0.2039, 0.7739], ["Al", 0.3941, 0.249, 0.8145], ["O", 0.4747, 0.8747, 0.9652], ["Al", 0.6633, 0.7636, 0.5403], ["Al", 0.8253, 0.5279, 0.5116], ["N", 0.9516, 0.0478, 0.5649], ["N", 0.3963, 0.4054, 0.9621], ["N", 0.6182, 0.4639, 0.8371], ["Al", 0.7533, 0.9272, 0.7821], ["O", 0.2612, 0.1818, 0.482], ["N", 0.7901, 0.1883, 0.507], ["O", 0.1374, 0.0958, 0.69], ["O", 0.4309, 0.1526, 0.9508], ["Al", 0.3579, 0.9548, 0.7602], ["O", 0.8706, 0.4721, 0.7597], ["O", 0.2403, 0.3975, 0.6511], ["N", 0.7094, 0.4312, 0.5356], ["N", 0.7913, 0.7472, 0.8998], ["O", 0.9747, 0.1469, 0.8464], ["Al", 0.5776, 0.5709, 0.7156], ["Al", 0.6054, 0.8334, 0.7129], ["Al", 0.8217, 0.3815, 0.9249], ["N", 0.5086, 0.7973, 0.5362], ["Al", 0.5238, 0.0233, 0.9458], ["Al", 0.3857, 0.4328, 0.6685], ["O", 0.2564, 0.9444, 0.9467], ["O", 0.0946, 0.339, 0.8256], ["O", 0.0879, 0.9973, 0.4676], ["N", 0.4058, 0.6471, 0.8102], ["Al", 0.9681, 0.7535, 0.8065], ["N", 0.4558, 0.9974, 0.8933], ["Al", 0.9313, 0.1853, 0.5382], ["N", 0.0709, 0.6829, 0.6226], ["O", 0.7593, 0.8697, 0.7295], ["O", 0.0257, 0.2928, 0.6544], ["Al", 0.6032, 0.5368, 0.5169]]}, "structure_after_r2scan": {"lattice_angstrom": [[11.336, 0.0, 0.0], [0.0, 11.336, 0.0], [0.0, 0.0, 32.311]], "sites_fractional": [["Ga", 0.9864, 0.9848, 0.4191], ["Ga", 0.294, 0.2712, 0.4381], ["Ga", 0.9783, 0.4796, 0.429], ["Ga", 0.2651, 0.7926, 0.4387], ["Ga", 0.4896, 0.9988, 0.4402], ["Ga", 0.8084, 0.2759, 0.4615], ["Ga", 0.472, 0.4752, 0.4266], ["Ga", 0.753, 0.791, 0.4644], ["As", 0.133, 0.3687, 0.3962], ["As", 0.3863, 0.13, 0.3924], ["As", 0.1339, 0.8718, 0.3837], ["As", 0.3742, 0.6414, 0.3964], ["As", 0.6435, 0.3719, 0.4017], ["As", 0.868, 0.1447, 0.3978], ["As", 0.6281, 0.8707, 0.4023], ["As", 0.8659, 0.6347, 0.3984], ["Ga", 0.0021, 0.2514, 0.3508], ["Ga", 0.2581, 0.0094, 0.3481], ["Ga", 0.9941, 0.7394, 0.3498], ["Ga", 0.2492, 0.5047, 0.3521], ["Ga", 0.5125, 0.2568, 0.3515], ["Ga", 0.745, 0.9998, 0.3545], ["Ga", 0.5087, 0.7551, 0.3523], ["Ga", 0.7533, 0.5025, 0.3528], ["As", 0.125, 0.125, 0.307], ["As", 0.375, 0.375, 0.307], ["As", 0.125, 0.625, 0.307], ["As", 0.375, 0.875, 0.307], ["As", 0.625, 0.125, 0.307], ["As", 0.875, 0.375, 0.307], ["As", 0.625, 0.625, 0.307], ["As", 0.875, 0.875, 0.307], ["Ga", 0.0, 0.0, 0.2631], ["Ga", 0.25, 0.25, 0.2631], ["Ga", 0.0, 0.5, 0.2631], ["Ga", 0.25, 0.75, 0.2631], ["Ga", 0.5, 0.0, 0.2631], ["Ga", 0.75, 0.25, 0.2631], ["Ga", 0.5, 0.5, 0.2631], ["Ga", 0.75, 0.75, 0.2631], ["As", 0.125, 0.375, 0.2193], ["As", 0.375, 0.125, 0.2193], ["As", 0.125, 0.875, 0.2193], ["As", 0.375, 0.625, 0.2193], ["As", 0.625, 0.375, 0.2193], ["As", 0.875, 0.125, 0.2193], ["As", 0.625, 0.875, 0.2193], ["As", 0.875, 0.625, 0.2193], ["Ga", 0.0, 0.25, 0.1754], ["Ga", 0.25, 0.0, 0.1754], ["Ga", 0.0, 0.75, 0.1754], ["Ga", 0.25, 0.5, 0.1754], ["Ga", 0.5, 0.25, 0.1754], ["Ga", 0.75, 0.0, 0.1754], ["Ga", 0.5, 0.75, 0.1754], ["Ga", 0.75, 0.5, 0.1754], ["As", 0.125, 0.125, 0.1316], ["As", 0.375, 0.375, 0.1316], ["As", 0.125, 0.625, 0.1316], ["As", 0.375, 0.875, 0.1316], ["As", 0.625, 0.125, 0.1316], ["As", 0.875, 0.375, 0.1316], ["As", 0.625, 0.625, 0.1316], ["As", 0.875, 0.875, 0.1316], ["Ga", 0.998, 0.0041, 0.0896], ["Ga", 0.2429, 0.2511, 0.0868], ["Ga", 0.0024, 0.4949, 0.0849], ["Ga", 0.2506, 0.7474, 0.0876], ["Ga", 0.4948, 0.0028, 0.0876], ["Ga", 0.7437, 0.2588, 0.0852], ["Ga", 0.5033, 0.4966, 0.0842], ["Ga", 0.7471, 0.7524, 0.0917], ["As", 0.1156, 0.3575, 0.0358], ["As", 0.3638, 0.1251, 0.0423], ["As", 0.1224, 0.8788, 0.0467], ["As", 0.3692, 0.622, 0.0412], ["As", 0.6247, 0.3766, 0.0343], ["As", 0.8672, 0.1213, 0.0462], ["As", 0.6223, 0.8701, 0.048], ["As", 0.8662, 0.6322, 0.0471], ["Ga", 0.9871, 0.2004, 0.9907], ["Ga", 0.2225, 0.0091, 0.9989], ["Ga", 0.9583, 0.7952, 0.0107], ["Ga", 0.2654, 0.4732, 0.9971], ["Ga", 0.4555, 0.2615, 0.992], ["Ga", 0.7408, 0.9953, 0.004], ["Ga", 0.5139, 0.7403, 0.0022], ["Ga", 0.7438, 0.546, 0.9929], ["O", 0.4384, 0.2906, 0.6948], ["Al", 0.0451, 0.4095, 0.522], ["N", 0.3676, 0.3815, 0.788], ["N", 0.3729, 0.3983, 0.4616], ["Al", 0.5007, 0.7615, 0.7864], ["O", 0.6957, 0.6792, 0.5934], ["Al", 0.2302, 0.6395, 0.7941], ["O", 0.4437, 0.5218, 0.899], ["O", 0.0411, 0.4974, 0.7009], ["Al", 0.1604, 0.9346, 0.6721], ["Al", 0.4759, 0.3276, 0.7478], ["N", 0.7081, 0.6394, 0.4993], ["Al", 0.8228, 0.0454, 0.6092], ["O", 0.645, 0.3934, 0.9261], ["Al", 0.8808, 0.8834, 0.5536], ["O", 0.9619, 0.5765, 0.5354], ["N", 0.8845, 0.4938, 0.626], ["Al", 0.1172, 0.3612, 0.6888], ["Al", 0.1964, 0.5835, 0.9128], ["Al", 0.1146, 0.6655, 0.5206], ["N", 0.683, 0.0805, 0.5769], ["N", 0.8431, 0.8755, 0.61], ["O", 0.9056, 0.858, 0.4497], ["Al", 0.4846, 0.4905, 0.8041], ["Al", 0.9645, 0.8028, 0.6397], ["O", 0.7329, 0.2259, 0.8824], ["Al", 0.942, 0.3463, 0.6133], ["N", 0.56, 0.0274, 0.4901], ["Al", 0.7688, 0.1222, 0.9242], ["N", 0.0395, 0.9015, 0.8937], ["Al", 0.45, 0.1171, 0.6864], ["Al", 0.8575, 0.3035, 0.7501], ["N", 0.6028, 0.6263, 0.9665], ["O", 0.8536, 0.2602, 0.5814], ["O", 0.2366, 0.6939, 0.5541], ["Al", 0.898, 0.8528, 0.9277], ["Al", 0.8838, 0.782, 0.7141], ["Al", 0.29, 0.0419, 0.5964], ["Al", 0.3539, 0.3859, 0.9021], ["Al", 0.3996, 0.6834, 0.5577], ["Al", 0.6013, 0.3331, 0.8751], ["O", 0.1957, 0.0352, 0.5377], ["N", 0.4462, 0.5295, 0.5373], ["O", 0.0923, 0.0867, 0.9698], ["N", 0.1763, 0.9172, 0.6117], ["Al", 0.3136, 0.4541, 0.5103], ["Al", 0.6953, 0.0359, 0.5188], ["N", 0.0386, 0.6073, 0.8923], ["O", 0.1387, 0.5076, 0.7806], ["N", 0.9013, 0.4055, 0.8759], ["Al", 0.3679, 0.1303, 0.8984], ["O", 0.4462, 0.4635, 0.6217], ["N", 0.8738, 0.8805, 0.8189], ["N", 0.7811, 0.2838, 0.8007], ["O", 0.6069, 0.6837, 0.7457], ["O", 0.6274, 0.554, 0.6637], ["N", 0.4398, 0.2659, 0.8722], ["O", 0.0588, 0.2483, 0.5226], ["Al", 0.2078, 0.1293, 0.7412], ["Al", 0.4311, 0.8682, 0.6427], ["Al", 0.4559, 0.9294, 0.5167], ["Al", 0.406, 0.6534, 0.8703], ["N", 0.5858, 0.4453, 0.7556], ["Al", 0.8753, 0.5826, 0.8832], ["Al", 0.203, 0.3524, 0.7843], ["Al", 0.9702, 0.5876, 0.6638], ["N", 0.8487, 0.0888, 0.6635], ["N", 0.2403, 0.1746, 0.7976], ["Al", 0.2149, 0.748, 0.6079], ["N", 0.6331, 0.8391, 0.8162], ["O", 0.3558, 0.0778, 0.7283], ["N", 0.8415, 0.6979, 0.6663], ["Al", 0.5095, 0.8952, 0.8528], ["N", 0.5106, 0.763, 0.8889], ["Al", 0.1089, 0.8067, 0.7447], ["O", 0.2093, 0.1792, 0.5951], ["O", 0.8344, 0.9965, 0.9012], ["Al", 0.0292, 0.8473, 0.4821], ["N", 0.1212, 0.7433, 0.8179], ["Al", 0.5248, 0.1017, 0.589], ["N", 0.971, 0.7023, 0.7526], ["Al", 0.2009, 0.3379, 0.5998], ["O", 0.851, 0.6451, 0.8314], ["O", 0.5424, 0.2628, 0.5765], ["Al", 0.7523, 0.5783, 0.6337], ["Al", 0.3714, 0.849, 0.9205], ["O", 0.8588, 0.8986, 0.9807], ["O", 0.5202, 0.2044, 0.7819], ["O", 0.5898, 0.0657, 0.6956], ["O", 0.1624, 0.5098, 0.5058], ["O", 0.4098, 0.0303, 0.5579], ["O", 0.2259, 0.7006, 0.7425], ["Al", 0.715, 0.4368, 0.7941], ["Al", 0.9994, 0.5553, 0.5888], ["N", 0.4141, 0.5755, 0.694], ["O", 0.1526, 0.5605, 0.9656], ["Al", 0.5275, 0.4895, 0.9451], ["N", 0.2082, 0.129, 0.8884], ["Al", 0.0014, 0.5916, 0.9511], ["Al", 0.1338, 0.1794, 0.8419], ["N", 0.5781, 0.8059, 0.6583], ["N", 0.8589, 0.5127, 0.9511], ["N", 0.7531, 0.8748, 0.5193], ["Al", 0.7617, 0.7759, 0.8456], ["O", 0.193, 0.9408, 0.7527], ["O", 0.9717, 0.2212, 0.732], ["Al", 0.0863, 0.9547, 0.5648], ["O", 0.1888, 0.2972, 0.7308], ["Al", 0.1231, 0.7676, 0.874], ["Al", 0.0021, 0.5414, 0.7536], ["Al", 0.7028, 0.2609, 0.5555], ["Al", 0.4845, 0.6177, 0.6422], ["N", 0.4478, 0.8315, 0.7368], ["N", 0.0283, 0.8498, 0.6911], ["N", 0.2721, 0.723, 0.8975], ["Al", 0.0658, 0.4361, 0.8679], ["N", 0.3439, 0.9166, 0.4693], ["N", 0.0259, 0.8177, 0.5374], ["N", 0.0649, 0.4097, 0.5814], ["O", 0.7267, 0.2493, 0.7242], ["N", 0.4191, 0.0425, 0.635], ["Al", 0.9845, 0.1485, 0.6842], ["O", 0.8701, 0.2335, 0.948], ["Al", 0.7198, 0.7958, 0.6323], ["N", 0.2984, 0.3424, 0.5526], ["Al", 0.2282, 0.0231, 0.4833], ["Al", 0.9354, 0.9848, 0.8586], ["O", 0.1338, 0.7332, 0.4709], ["N", 0.3822, 0.7215, 0.6145], ["Al", 0.3478, 0.7231, 0.7105], ["O", 0.7336, 0.0561, 0.7626], ["N", 0.9135, 0.4137, 0.4785], ["Al", 0.8635, 0.2639, 0.848], ["Al", 0.6348, 0.7181, 0.9197], ["Al", 0.2113, 0.2024, 0.5363], ["O", 0.9889, 0.7428, 0.958], ["N", 0.6621, 0.0663, 0.9606], ["O", 0.4077, 0.8994, 0.8108], ["Al", 0.1382, 0.0166, 0.9197], ["N", 0.2143, 0.4423, 0.8884], ["O", 0.2933, 0.8396, 0.6757], ["Al", 0.4465, 0.3887, 0.573], ["Al", 0.7345, 0.1037, 0.7025], ["Al", 0.6733, 0.192, 0.7744], ["Al", 0.3888, 0.2381, 0.8157], ["O", 0.4701, 0.8665, 0.966], ["Al", 0.6576, 0.7536, 0.5404], ["Al", 0.819, 0.5166, 0.5114], ["N", 0.9452, 0.0362, 0.5657], ["N", 0.393, 0.3986, 0.9633], ["N", 0.6142, 0.4546, 0.838], ["Al", 0.7482, 0.9162, 0.7829], ["O", 0.2556, 0.1753, 0.4828], ["N", 0.7854, 0.1781, 0.5075], ["O", 0.1312, 0.0835, 0.6908], ["O", 0.4255, 0.1442, 0.9517], ["Al", 0.3516, 0.9442, 0.7613], ["O", 0.8668, 0.4607, 0.7604], ["O", 0.2345, 0.3879, 0.652], ["N", 0.7038, 0.419, 0.5355], ["N", 0.7855, 0.74, 0.9013], ["O", 0.9702, 0.1373, 0.8469], ["Al", 0.571, 0.5584, 0.7169], ["Al", 0.5992, 0.8182, 0.7143], ["Al", 0.8166, 0.3735, 0.9255], ["N", 0.5028, 0.7876, 0.5366], ["Al", 0.5184, 0.0147, 0.9467], ["Al", 0.3796, 0.4239, 0.6697], ["O", 0.2525, 0.9366, 0.9473], ["O", 0.0917, 0.33, 0.827], ["O", 0.0834, 0.9891, 0.4682], ["N", 0.3999, 0.6361, 0.8114], ["Al", 0.9622, 0.7413, 0.8076], ["N", 0.4507, 0.9888, 0.8941], ["Al", 0.9253, 0.1749, 0.5393], ["N", 0.064, 0.6727, 0.623], ["O", 0.753, 0.8545, 0.7308], ["O", 0.0214, 0.2818, 0.6549], ["Al", 0.5975, 0.5254, 0.5178]]}, "definitions": "The barrier for holes is the channel's valence edge less the insulator's, and that for electrons is the insulator's conduction edge less the channel's. By our own rule, the glass's valence edge passes over one filled level for every 20 anions, which in oxides usually puts it 0.2 to 0.7 eV under the highest, and with nitrogen can put it further. Its conduction edge passes over up to as many empty levels that are spread over fewer than ten atoms.", "run_times": ["r²SCAN and HSE06 on the channel's crystal in our DFT code (8 atoms): 46 s on 16 vCPUs (Intel Xeon).", "melt, quench and vibrations of the glass with PET-MAD, 6 runs (132 atoms): 2,852 to 2,933 s each on 4 vCPUs (AMD EPYC).", "r²SCAN relaxation of the glass in our DFT code, 6 runs (132 atoms): 133 to 817 s each on 16 vCPUs (AMD EPYC, Intel Xeon).", "levels of the glass in our DFT code, once with HSE06 and twice with dielectric-dependent PBE0, 6 runs (132 atoms): 118 to 254 s each on 16 vCPUs (AMD EPYC, Intel Xeon).", "melt and quench of the insulator on the channel with PET-MAD, 10 runs (267 atoms): 627 to 1,463 s each on 16 vCPUs (AMD EPYC, Intel Xeon).", "r²SCAN relaxation of the stack in our DFT code, 10 runs (267 atoms): 182 to 587 s each on 16 vCPUs (AMD EPYC, Intel Xeon)."]}